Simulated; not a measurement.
{"formula": "Cu2In2TeS3", "space_group": "C2", "property": "lattice thermal conductivity", "of": {"temperature_K": 300}, "method": {"name": "the phonons' Boltzmann equation with three-phonon, four-phonon and isotope scattering, and wave-like tunnelling between branches, on forces from r²SCAN", "program": "The DFT code, phono3py 4.13 and FourPhonon 1.3, with our own scripts for the force constants", "known_error": "In our test of r²SCAN near 300 K on 44 crystals that are bonded in three dimensions, it lay typically 13% above single crystals' measured values and 50% above polycrystals', and one in ten was off by a factor of 2."}, "notes": ["Te and S are ordered here on sites with like surroundings, over which a real sample may mix them at random. The conductivity is the ordered model's. Scattering by disorder is left out, so the disordered alloy's may be several times lower, above all where it mixes unlike masses.", "The conductivity is a mean over directions, for the perfect lattice as it is at 0 K, whether or not that survives to this temperature.", "The force constants were fitted to the forces in 178 randomly displaced supercells, with Born charges found by perturbation theory with r²SCAN.", "The strongest bonds set the cubic forces' share, which says little of a loosely held atom.", "The carriers' medians are weighted by the heat that each mode carries, and that of the free path needn't be the product of the other two. These medians follow whichever modes still carry the heat, so more scattering can raise them.", "Branches are counted from the lowest at each wavevector.", "The phonons' mesh has 1,210 wavevectors, and a listed mode's share of the heat is that of all its equivalent wavevectors together. The modes nearest Γ also stand for the longer waves that the mesh misses, so their shares, and those of the lowest frequencies, depend on the mesh. The four-phonon rates are sampled at random, so the lifetime and share of a mode that is scattered mostly that way can be far off.", "Tunnelling between branches is in the conductivity, and is left out of the shares of the heat and of the medians.", "The grains' walls are taken to scatter every phonon. The values by axis within one grain have the bulk crystal's tunnelling.", "Wavevectors q are in the reciprocal axes of the conventional cell.", "The values leave out spin–orbit coupling.", "The remaining notes are on the crystal's structure and ground state.", "r²SCAN puts Cu's and Ag's filled d levels too high, so such a compound's gap is typically 0.6 to 1.1 eV too narrow, and can close."], "values": {"conductivity_W_per_m_K": 6.3, "conductivity_by_axis_W_per_m_K": {"a": 6.3, "b": 6.0, "c": 6.6}, "principal_conductivities_W_per_m_K": [6.0, 6.1, 6.6], "isotopically_pure_conductivity_W_per_m_K": 6.3, "conductivity_in_100_nm_grains_W_per_m_K": 2.7, "conductivity_by_axis_within_one_100_nm_grain_W_per_m_K": {"a": 2.7, "b": 2.6, "c": 2.8}, "frequency_below_which_heat_is_carried_in_100_nm_grains_cm-1": {"50%": 42, "90%": 91}, "percent_of_heat_by_the_lowest_three_branches_in_100_nm_grains": 78, "lattice_thermal_diffusivity_mm2_per_s": 3.8, "isochoric_heat_capacity_MJ_per_m3_K": 1.66, "heat_carriers": {"median_free_path_nm": 140, "median_speed_km_per_s": 2.3, "median_lifetime_ps": 64, "percent_of_heat_capacity_that_carries_half_the_heat": 0.5}, "frequency_below_which_heat_is_carried_cm-1": {"50%": 34, "90%": 59}, "percent_of_heat_by_frequency_cm-1": {"0 to 20": 20, "20 to 30": 25, "30 to 40": 25, "40 to 50": 16, "50 to 60": 5, "60 to 70": 2, "70 to 80": 2, "80 to 90": 2, "over 90": 5}, "percent_of_heat_by_branch": {"1": 35, "2": 31, "3": 24, "4": 1, "5": 1, "6": 1, "7 to 24": 8}, "modes_that_carry_the_most_heat": [{"branch": 3, "at": "q = (0, 1/11, 0)", "equivalent_wavevectors": 2, "frequency_cm-1": 22, "speed_km_per_s": 4.0, "lifetime_ps": 200, "percent_of_heat": 3.4}, {"branch": 3, "at": "q = (0, 0, 1/11)", "equivalent_wavevectors": 2, "frequency_cm-1": 26, "speed_km_per_s": 4.2, "lifetime_ps": 140, "percent_of_heat": 2.7}, {"branch": 3, "at": "q = (1/5, 1/11, 0)", "equivalent_wavevectors": 4, "frequency_cm-1": 35, "speed_km_per_s": 4.2, "lifetime_ps": 79, "percent_of_heat": 2.5}, {"branch": 3, "at": "q = (1/5, 0, −1/11)", "equivalent_wavevectors": 2, "frequency_cm-1": 27, "speed_km_per_s": 4.2, "lifetime_ps": 120, "percent_of_heat": 2.5}, {"branch": 3, "at": "q = (1/5, 0, 0)", "equivalent_wavevectors": 2, "frequency_cm-1": 24, "speed_km_per_s": 4.0, "lifetime_ps": 140, "percent_of_heat": 2.5}, {"branch": 3, "at": "q = (1/5, 1/11, −1/11)", "equivalent_wavevectors": 4, "frequency_cm-1": 38, "speed_km_per_s": 4.3, "lifetime_ps": 66, "percent_of_heat": 2.3}, {"branch": 3, "at": "q = (0, 1/11, 1/11)", "equivalent_wavevectors": 4, "frequency_cm-1": 36, "speed_km_per_s": 4.3, "lifetime_ps": 67, "percent_of_heat": 2.3}, {"branch": 1, "at": "q = (0, 0, 1/11)", "equivalent_wavevectors": 2, "frequency_cm-1": 12, "speed_km_per_s": 2.9, "lifetime_ps": 220, "percent_of_heat": 2.0}], "heat_capacity_weighted_anharmonic_linewidth_percent_of_frequency": 2.4, "cubic_forces_at_classical_thermal_displacements_percent_of_harmonic": 23, "four_phonon_percent_of_heat_carrying_phonons_scattering": 17, "tunnelling_percent_of_conductivity": 2}, "structure": {"cell": {"a": 12.778, "b": 5.715, "c": 5.678, "beta": 116.22}, "sites": [["Cu", "4c", 0.1382, 0, 0.415], ["In", "4c", 0.1297, 0.4597, 0.8648], ["Te", "2a", 0, 0.7695, 0], ["S", "2b", 0, 0.1974, 0.5], ["S", "4c", 0.2498, 0.7282, 0.7255]], "relaxed_in": "r²SCAN", "starting_structure": "a calculated one from the Open Quantum Materials Database"}, "ground_state": {"method": "r²SCAN", "program": "dft", "energy_above_hull_meV_per_atom": 29, "magnetic_order": "none"}, "notes_on_the_results": {"notes": ["The direction of the lowest principal value lies along b.", "The conductivity would be 21% higher without four-phonon scattering, and unchanged in the relaxation-time approximation.", "Our own correction for the longest sound waves, which phono3py's mesh samples poorly, gives 16% of the conductivity.", "Tunnelling isn't calculated again for the mean values without four-phonon scattering, with one isotope of each element and in grains, but is held at 0.09 W/(m K).", "By the fitted force constants, the lowest optical mode at Γ is 65 cm⁻¹, with 45% of its kinetic energy on Cu, 28% on In and 19% on Te; and the lowest mode of the waves that double the cell, at q = (1/2, 1/2, 1/2), is 42 cm⁻¹, with 49% of its kinetic energy on In, 33% on Te and 10% on Cu.", "A separate calculation of its harmonic spectrum, by frozen waves, found no imaginary mode at its own wavevectors."]}, "run_times": {"this_property": ["Drawing of randomly displaced supercells: 2 s on 4 vCPUs (AMD EPYC).", "r²SCAN single point, 182 runs: from 11 s (24 atoms, 32 k-points) to 88 s (40 atoms, 3×3×3 k-mesh) on 16 vCPUs, summing to 71 min.", "r²SCAN DFPT permittivity and Born charges with their ground state (8 atoms, 200 k-points, 9×9×9 k-mesh for the density and further k-points of its own for the field's response): 3.0 min on 16 vCPUs (AMD EPYC).", "phono3py and FourPhonon, phonon Boltzmann transport with three-phonon scattering and randomly sampled four-phonon processes, after a fit of force constants to given forces (8 atoms, 1,210 three-phonon q-points): 5.8 min on 16 vCPUs (AMD EPYC).", "Together these used 21 vCPU-hours."]}}